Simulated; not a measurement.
{"formula": "CaCu5P2", "space_group": "Immm", "property": "optical response and colour of a metal", "method": {"name": "r²SCAN", "program": "dft", "known_error": "In our tests on 21 metals, its reflectance near 633 nm missed the measured one by 4 percentage points in the median, but by 19 to 28 in copper, TiN and AuAl₂, and in an earlier test by 38 in VN."}, "notes": ["The spectrum is that of independent particles, without local fields or spin–orbit coupling. The free electrons' damping isn't calculated, but taken as 0.1 eV. The transitions between bands are smeared by 0.1 eV, and their lifetimes, which would smooth peaks and dips, are left out.", "A reflectance is a flat surface's at normal incidence, and the colour is that of its mirror reflection in daylight. They and ε are means over polarisations. The film is free-standing and has that mean ε, and the sunlight is AM1.5G. The sphere is far smaller than the wavelength, and a value for a range is a mean over photon energy. The dip is the lowest clear local minimum from 390 to 750 nm, and its place is only rough.", "r²SCAN puts the filled d bands of Cu too high, so any transitions from them begin too low, in a true metal by some tenths of an eV.", "The lowest plasmon is taken as the first energy at which ε₁ rises through zero with an ε₂ under 2, or under 5 if that zero is sharp. The strongest peak of energy loss can lie far higher. Over 8 eV ε₁ often grazes zero, so the plasmon can be many eV wide, and another zero could have counted. Its energy hasn't been tested against measurement."], "values": {"unscreened_plasma_energy_of_free_electrons_eV": 4.74, "least_unscreened_plasma_energy_over_polarisations_eV": 4.52, "polarisation_of_plasmon_and_onset": "along a", "lowest_plasmon_eV": 16.04, "interband_onset_eV": null, "reflectance_percent": {"450 nm": 40, "550 nm": 33, "633 nm": 28, "650 nm": 30}, "permittivity_at_633_nm": {"ε1": 2.8, "ε2": 6.3}, "dip_in_reflectance": {"wavelength_nm": 620, "reflectance_percent": 27}, "interband_ε2": {"0.5 eV": 29, "0.75 eV": 24, "1 eV": 19, "1.25 eV": 12, "1.5 eV": 7.8, "2 eV": 6.1, "3 eV": 10, "5 eV": 7.1}, "colour_CIELAB": {"L*": 64, "a*": -5, "b*": -9, "C*": 10}, "sunlight_absorbed_by_an_opaque_piece_percent": 49, "daylight_through_a_10_nm_film_percent": 46, "width_of_hyperbolic_range_eV": 0.0, "absorption_of_a_small_sphere_in_water_um2_per_um3": {"400 to 700 nm": 16, "700 to 1350 nm": 12}, "mean_interband_ε2_from_800_to_2500_nm": 18}, "structure": {"cell": {"a": 3.851, "b": 6.669, "c": 8.88}, "sites": [["Ca", "2a", 0, 0, 0], ["Cu", "2d", 0.5, 0, 0.5], ["Cu", "8l", 0, 0.1826, 0.3505], ["P", "4j", 0.5, 0, 0.2458]], "relaxed_in": "r²SCAN", "starting_structure": "a calculated one from the Alexandria database"}, "ground_state": {"method": "r²SCAN", "program": "dft", "energy_above_hull_meV_per_atom": 61, "magnetic_order": "none"}, "notes_on_the_results": {"notes": ["The free electrons' plasma energy is 4.74 eV (5.0 along a, 4.5 along b and 4.6 along c). The plasmon is given for light polarised along a, where the crystal conducts best. That polarisation's ε₁ first rises through zero at 1.83 eV, but with an ε₂ of 4.0 that is too damped to count as a plasmon. With such a loss a zero counts only if its width is under a fifth of its energy, and this one's width is 0.43 eV. The lowest zero that is sharp, or has little loss, is the plasmon at 16.04 eV.", "Up to 8 eV, the mean ε₂ of the transitions between bands has local peaks of 12 at 2.6 eV and 6.3 at 7.4 eV. For light polarised along a, the ε₂ of the transitions between bands is already over 1 at 0.3 eV, the lowest energy that is looked at, so no onset is given. A clear window, in which it stays under 1 just above the plasmon, is looked for only where the plasmon lies under 5 eV.", "At 633 nm, by axis, ε is 2.5 + 3.6i along a, 0.84 + 5.0i along b and 5.0 + 10i along c. Depending on the polarisation, it reflects 18% along a, 28% along b and 37% along c, a contrast of 18 points by the unrounded values.", "Between 0.5 and 5 eV, a small sphere of it in water absorbs with its most prominent peak at 1.76 eV, where its cross-section for each volume is 24 μm² per μm³ and ε is −1.2 + 4.4i for the polarisation that absorbs most. By 5 eV that cross-section has risen further, to 63. The sphere's plasmon needs ε₁ near −3.5 and a small ε₂.", "From 4.19 eV to 6.82 eV, ε₁ is negative for one polarisation and positive for another, and that is the widest of several such stretches. But to count as hyperbolic it has to be larger in size than ε₂ in both, and no such range is 0.05 eV wide. Within that stretch it comes nearest at 4.80 eV, where ε is −3.1 + 7.7i along a, 0.86 + 6.6i along b and 1.9 + 7.7i along c."]}, "run_times": {"this_property": ["r²SCAN single point with independent-particle optics (8 atoms, 540 k-points, 270-point k-mesh for the optics, 100 bands, k·p interpolation between the k-points): 62 s on 4 vCPUs (AMD EPYC)."]}}